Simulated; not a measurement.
{"formula": "Cu3(OH)2F4", "space_group": "P2_1/c", "property": "dielectric response", "method": {"name": "r²SCAN finite displacements for the vibrations and the Born charges, by forces and Berry phases, and HSE06 perturbation theory for the electronic permittivity, at 0 K, in its magnetic order", "program": "dft", "known_error": "In our tests of this method on magnetic insulators in which HSE06 gave a value, most of them with a U, the electronic permittivity was typically 5% from the measured one (12 crystals, whose mean errors reached 10%), and the static one typically 7% (15, many measured at room temperature, whose mean errors reached 21%), but no tested crystal was molecular or hydrogen-bonded."}, "notes": ["Perturbation theory here doesn't take r²SCAN with spin, so the electronic permittivity is HSE06's, on the same structure.", "Harmonic stretches of bonds to H lie several per cent above the real ones.", "Any group that turns in the real crystal, and would add to the static permittivity, is held here in one orientation.", "The indices and the reflectance, at normal incidence, hold well below the gap and above the vibrations, and the polarisability is by Clausius and Mossotti's relation. A single permittivity is a mean over directions, and the single index and the reflectance follow from the mean electronic permittivity. The principal indices are listed lowest first, and the birefringence is their spread.", "Tensors have x along a and y in the plane of a and b, and a Born tensor is that of the atom at its site's listed position, with a row for each direction of the field. An element's sites are numbered in the structure's order.", "The listed frequencies are harmonic, at Γ and transverse, with each degenerate set given once. Stability away from Γ wasn't calculated.", "The remaining notes are on the crystal's structure and ground state.", "r²SCAN can choose the wrong magnetic order, or give one to a crystal that really has none."], "caution": "Some of these results are doubtful; see the notes after them.", "values": {"static_permittivity": 6.02, "electronic_permittivity": 2.69, "ionic_permittivity": 3.34, "refractive_index": 1.64, "principal_refractive_indices": [1.596, 1.644, 1.678], "birefringence": 0.082, "reflectance_below_the_gap": 0.059, "electronic_polarisability_Å3_per_formula_unit": 9.56, "static_permittivity_tensor": [[6.09, 0, 0.31], [0, 6.47, 0], [0.31, 0, 5.51]], "electronic_permittivity_tensor": [[2.73, 0, -0.05], [0, 2.55, 0], [-0.05, 0, 2.78]], "born_charges_e": [{"site": "Cu1", "mean": 1.97, "tensor": [[2.24, 0.31, 0.06], [-0.19, 1.77, 0.19], [-0.12, 0.2, 1.92]]}, {"site": "Cu2", "mean": 1.99, "tensor": [[1.88, -0.21, -0.1], [-0.08, 1.7, -0.18], [-0.04, -0.21, 2.38]]}, {"site": "O", "mean": -1.26, "tensor": [[-1.37, 0.11, 0.02], [0.02, -1.17, 0.02], [0.02, -0.14, -1.24]]}, {"site": "H", "mean": 0.56, "tensor": [[0.29, 0.26, -0.12], [0.18, 0.99, -0.3], [-0.11, -0.41, 0.4]]}, {"site": "F1", "mean": -1.08, "tensor": [[-0.93, -0.18, -0.08], [-0.14, -1.04, -0.53], [0.02, -0.55, -1.28]]}, {"site": "F2", "mean": -1.19, "tensor": [[-0.98, -0.07, 0.25], [-0.06, -1.36, 0.23], [0.16, 0.15, -1.23]]}], "infrared_active_frequencies_cm-1": [96, 102, 110, 132, 134, 150, 155, 175, 193, 196, 200, 201, 227, 233, 236, 327, 348, 401, 401, 451, 463, 471, 475, 477, 496, 504, 519, 942, 966, 995, 997, 3333, 3337], "permittivity_that_each_adds": [0.01, 0.07, 0.0, 0.13, 0.16, 0.6, 0.01, 0.03, 0.49, 0.04, 0.25, 0.03, 0.14, 0.12, 0.1, 0.23, 0.0, 0.04, 0.11, 0.23, 0.01, 0.0, 0.2, 0.06, 0.07, 0.02, 0.02, 0.05, 0.0, 0.0, 0.03, 0.01, 0.03], "other_optical_frequencies_cm-1": [78, 113, 122, 148, 149, 162, 178, 187, 204, 212, 246, 257, 285, 292, 317, 345, 389, 413, 432, 465, 483, 503, 525, 544, 941, 942, 1049, 1051, 3331, 3340], "highest_polar_longitudinal_frequency_cm-1": 3397}, "structure": {"cell": {"a": 5.537, "b": 4.802, "c": 9.802, "beta": 121.45}, "sites": [["Cu", "2a", 0, 0, 0], ["Cu", "4e", 0.3372, 0.0466, 0.8251], ["O", "4e", 0.3309, 0.1669, 0.0147], ["H", "4e", 0.3349, 0.1366, 0.5451], ["F", "4e", 0.045, 0.2021, 0.1823], ["F", "4e", 0.3275, 0.6362, 0.1501]], "relaxed_in": "r²SCAN", "starting_structure": "a measured one from the Crystallography Open Database"}, "ground_state": {"method": "r²SCAN", "program": "dft", "energy_above_hull_meV_per_atom": 0, "magnetic_order": "ferrimagnetic", "kind_of_order_is_decided_in_this_method": false}, "notes_on_the_results": {"notes": ["Of the 3.34 that the ions add to the mean permittivity, 0.60 comes from the vibration at 150 cm⁻¹ (kinetic energy 57% F and 40% Cu) and 0.49 from that at 193 cm⁻¹ (58% F and 40% Cu). The lowest vibration that adds 0.1 or more is at 132 cm⁻¹ (78% Cu and 11% O), and adds 0.13. The polar vibrations' mean frequency, weighted by what each adds and taken over inverse squares, is 202 cm⁻¹. That leaves out those under 132 cm⁻¹, which together add only 0.09.", "The lowest optical vibration's kinetic energy is 71% F and 26% Cu, and the highest one's 94% H.", "Where the gap without exact exchange is narrow or closed, as it is here, HSE06's electronic permittivity can be far off.", "The structure's symmetry forbids piezoelectricity.", "For comparison, the crystal was relaxed again and calculated wholly in PBEsol, with a U of 7 eV on Cu. Its volume there is 0.3% smaller. Its gap on the k-mesh is then 2.64 eV. That gives a mean electronic permittivity of 3.16 and a static one of 6.98, with the lowest vibration at 79 cm⁻¹. That relaxation, and any run in PBEsol with phonons or Berry phases, count in this record's times, but not in its values.", "The remaining notes are on the crystal's structure and ground state.", "The magnetic order is undecided, since the lowest states are too close to rank with confidence.", "Without a U, the gap in r²SCAN of a compound with moments on an open d shell can be several times too narrow."]}, "run_times": {"this_property": ["r²SCAN finite-difference Γ-point phonons with their ground state (22 atoms, 120 k-points, spin-polarised): 10 min on 16 vCPUs (Intel Xeon).", "r²SCAN single point with Berry-phase polarisation, 34 runs (22 atoms, 280 k-points, spin-polarised): 25 to 99 s each on 16 vCPUs, summing to 37 min.", "HSE06 single point (22 atoms, 36 k-points, spin-polarised): 65 s on 16 vCPUs (Intel Xeon).", "HSE06 DFPT permittivity and Born charges with their ground state (22 atoms, 36 k-points, further k-points of its own for the field's response, spin-polarised): 8.0 min on 32 vCPUs (Intel Xeon).", "PBEsol+U single point, 4 runs (22 atoms, spin-polarised): from 11 s (24 k-points, light settings) to 23 s (48 k-points) on 4 vCPUs (AMD EPYC), summing to 61 s.", "PBEsol+U single point (22 atoms, 168 k-points, spin-polarised): 16 s on 16 vCPUs (AMD EPYC).", "PBEsol+U search for the lowest filling of the orbitals, 2 runs (22 atoms, 12 k-points, spin-polarised, light settings): 9 to 19 s each on 4 vCPUs (AMD EPYC).", "PBEsol+U relaxation (22 atoms, 48 k-points, spin-polarised, 6 steps): 13 s on 16 vCPUs (AMD EPYC).", "PBEsol+U single point with band energies, 2 runs (22 atoms, 168 k-points, spin-polarised): 18 s (bands at 14 k-points) and 24 s (bands at 113 k-points) on 16 vCPUs (AMD EPYC).", "PBEsol+U DFPT Γ-point phonons, permittivity and Born charges with their ground state (22 atoms, 72 k-points, further k-points of its own for the field's response, spin-polarised): 2.2 min on 16 vCPUs (AMD EPYC).", "Together these used 18 vCPU-hours."]}}